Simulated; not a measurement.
{"formula": "SrTe", "space_group": "Fm-3m", "property": "quasiparticle band gap", "method": {"name": "G₀W₀ from r²SCAN, without phonons or spin–orbit coupling, but for the values that name the coupling", "program": "dft", "known_error": "In our tests on 16 semiconductors with heavy atoms, none an oxide, G₀W₀ from r²SCAN missed the measured band gap by 0.2 eV on average without spin–orbit coupling, and by 0.13 with it."}, "notes": ["For the gap with spin–orbit coupling, each band edge is moved as the coupling moves it in r²SCAN.", "Excitons absorb light below this gap: by some tens of meV in a covalent semiconductor, by up to several tenths of an eV in an oxide, and by 1 to 4 eV where molecular ions or separate groups, such as NO₂⁻ or VO₄³⁻, hold them.", "The DFT code gives the quasiparticle levels, and our own scripts extrapolate them in plane waves and k-points and interpolate them onto a denser mesh of k-points."], "values": {"band_gap_eV": 3.3, "gap_type": "indirect", "valence_top_at": "Γ", "conduction_bottom_at": "X", "least_direct_gap_eV": 4.11, "least_direct_gap_at": "X", "numerical_error_eV": 0.07, "quasiparticle_weight_at_valence_top": 0.79, "quasiparticle_weight_at_conduction_bottom": 0.81, "gap_between_the_same_states_in_r²SCAN_eV": 2.12, "gap_between_the_same_states_with_bare_exchange_eV": 7.7, "band_gap_with_spin_orbit_eV": 3.03, "least_direct_gap_with_spin_orbit_eV": 3.87}, "measured": ["Measured: smallest direct gap 3.6 eV (optical spectroscopy)."], "structure": {"cell": {"a": 6.666}, "sites": [["Sr", "4a", 0, 0, 0], ["Te", "4b", 0.5, 0.5, 0.5]], "relaxed_in": "r²SCAN+rVV10", "starting_structure": "a calculated one from the Materials Project"}, "ground_state": {"method": "r²SCAN+rVV10", "program": "dft", "energy_above_hull_meV_per_atom": 0, "band_gap_eV": 2.08, "band_gap_with_spin_orbit_eV": 1.81, "magnetic_order": "none"}, "notes_on_the_results": {"notes": ["G₀W₀ starts from r²SCAN without rVV10, whose gap on this structure is 2.12 eV.", "On 64 k-points, with the screening and the empty bands cut off at 100 eV, G₀W₀'s gap is an unconverged 3.03 eV. Extrapolating the mesh, from 27 and 64 points, changes that by +0.05 eV. Extrapolating the basis, by runs with harder PAW files and cutoffs of up to 400 eV on a coarser mesh, and by a remainder that is fitted to higher cutoffs in small cells, changes it by +0.22 eV. The numerical error is about ±0.07 eV, mostly from the basis."]}, "run_times": {"this_property": ["G₀W₀@r²SCAN quasiparticle energies with their ground state, 6 runs (2 atoms): from 6 s (3×3×3 k-mesh, 181 bands, 100 eV screening cutoff) to 30 s (2×2×2 k-mesh, 1,358 bands, 400 eV screening cutoff) on 4 vCPUs (Intel Xeon), summing to 73 s.", "r²SCAN+rVV10 single point with band energies (2 atoms, 5×5×5 k-mesh, bands at 7 k-points): 5 s on 4 vCPUs (Intel Xeon).", "r²SCAN single point, 2 runs (2 atoms): 5 s (8×8×8 k-mesh) and 6 s (5×5×5 k-mesh) on 4 vCPUs (AMD EPYC).", "r²SCAN single point with band energies, 3 runs (2 atoms, 5×5×5 k-mesh): from 4 s (bands at 6 k-points) to 6 s (bands at 12 k-points) on 4 vCPUs (AMD EPYC), summing to 16 s.", "r²SCAN+SOC single point with band energies (2 atoms, 5×5×5 k-mesh, with a search for the band edges over many further k-points): 6 s on 4 vCPUs (AMD EPYC).", "Together these used 7.4 vCPU-minutes."]}}